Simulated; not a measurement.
{"formula": "IrAs3", "space_group": "Im-3", "property": "surface energy and band edges", "of": {"face": "(1 0 0)", "termination": "half a plane of As, with As at 1.27 Å and Ir at 2.13 Å beneath it as cut"}, "method": {"name": "r²SCAN on a slab, with HSE06 for the band edges that are marked so", "program": "dft", "known_error": "In our tests on ten faces, ionisation energies were on average 0.4 eV off in HSE06 and 0.8 in r²SCAN, and up to 1.1 and 1.7 too low (MgO), and seven faces' affinities 0.3 and 0.4 eV off on average, and up to 0.9 and 1.2; the surface energy is untested."}, "notes": ["The band edges given are the crystal's own.", "Broken As–As bonds may be left dangling, and a face that rebonds can have a far lower energy and other band edges.", "The surface stress is rough: in our test on one face of a metal, it went from 0.8 to 1.9 N/m with the mesh and the thickness.", "The cut leaves half of one plane on each side, and a face that ends in a whole plane can have very different values.", "The cut breaks 11.0 As–As (2.47 to 2.59 Å) and 5.5 Ir–As (2.45 Å) bonds per nm², for the two new faces together.", "The slab is bare and stoichiometric. A learned potential (PET-OMat) chose its cut and starting positions, from which r²SCAN relaxed it, with its middle held. A reconstruction may have been missed.", "The values leave out spin–orbit coupling."], "caution": "Some of these results are doubtful; see the notes after them.", "structure": {"cell": {"a": 8.514}, "sites": [["Ir", "8c", 0.25, 0.25, 0.25], ["As", "24g", 0, 0.1451, 0.3479]], "relaxed_in": "r²SCAN", "starting_structure": "a measured one from the Crystallography Open Database", "slab": {"atoms": 80, "thickness_A": 21.3, "surface_cell": {"a": 8.51, "b": 8.51, "gamma": 90.0}}}, "values": {"surface_energy_J_per_m2": 1.39, "ionisation_energy_eV": 4.63, "electron_affinity_eV": 4.24, "ionisation_energy_hse06_eV": 4.75, "electron_affinity_hse06_eV": 3.99, "work_function_eV": 5.08, "gap_at_face_eV": 0.0, "tensile_surface_stress_averaged_over_directions_N_per_m": 1.6, "outer_atoms_move_out_from_slab_middle_A": {"As": -0.6}}, "ground_state": {"method": "r²SCAN", "program": "dft", "energy_above_hull_meV_per_atom": 0, "magnetic_order": "none"}, "notes_on_the_results": {"notes": ["Relaxing forms new As–As bonds of 2.57 Å in place of severed ones.", "It moves As atoms by up to 1.4 Å, so the values are of a face that has rearranged, and may no longer end as it was cut.", "The face has states of its own at the Fermi level. Moments or a larger reconstruction could open a gap and lower the energy.", "In the slab's middle the Fermi level lies 0.5 eV under the crystal's gap. In a thick crystal, charge would pass between the face and the inside and bend the bands, so the ionisation energy and the affinity may be too low by about as much.", "The band edges in HSE06 rest on its gap for the crystal, of 0.76 eV. In our tests on eight semiconductors of Ru or Ir, HSE06's gaps were 0.3 eV wider than measured on average, and r²SCAN's were the nearer in six.", "HSE06 was run on a mesh that is coarse for a slab with no gap, so its band edges are less sure.", "Another cut of this face, which the learned potential puts about as low or lower, wasn't calculated to the end or failed a check.", "The remaining notes are on the crystal's structure and ground state.", "In r²SCAN, a gap as narrow as this crystal's is often half the real one, or less."]}, "run_times": {"this_property": ["The learned potential PET-OMat, first guess at the structure, which DFT may not use (16 atoms): 9 s on 4 vCPUs (AMD EPYC).", "The learned potential PET-OMat, screening and relaxations of candidate slabs, 4 runs: from 79 s (at most 128 atoms, 1 face) to 4.0 min (at most 128 atoms, 7 faces) on 16 vCPUs, summing to 8.8 min.", "r²SCAN single point, 27 runs: from 11 s (32 atoms, 48 k-points) to 6.5 min (96 atoms, 28 k-points, cell with vacuum) on 16 vCPUs (AMD EPYC), summing to 64 min.", "r²SCAN single point, 4 runs: from 11 s (16 atoms, 128 k-points) to 43 s (32 atoms, 9 k-points, cell with vacuum) on 4 vCPUs (AMD EPYC), summing to 2.0 min.", "r²SCAN relaxation in a fixed cell, 14 runs (cell with vacuum): from 26 s (32 atoms, 9 k-points, 6 steps) to 9.0 min (96 atoms, 15 k-points, 7 steps) on 16 vCPUs (AMD EPYC), summing to 44 min.", "HSE06 single point (16 atoms, 4×4×4 k-mesh): 33 s on 16 vCPUs (AMD EPYC).", "r²SCAN single point with band energies (16 atoms, 4×4×4 k-mesh, bands at 1 k-point): 8 s on 4 vCPUs (AMD EPYC).", "r²SCAN single point with band energies (48 atoms, 16 k-points, bands at 13 k-points, cell with vacuum): 70 s on 16 vCPUs (AMD EPYC).", "HSE06 single point, 5 runs (cell with vacuum): from 2.0 min (32 atoms, 9 k-points) to 15 min (64 atoms, 9 k-points) on 16 vCPUs (AMD EPYC), summing to 47 min.", "Together these used 44 vCPU-hours.", "These runs were for 6 cuts of its faces together."]}}